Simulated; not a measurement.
{"formula": "MgZn7O8", "space_group": "Cm", "property": "point defect", "of": {"defect": "Zn on Mg's site"}, "method": {"name": "r²SCAN supercell at one k-point, searched from several starting structures in PBEsol, corrected for its size, and set against HSE06's band edges", "program": "VASP 6.6.1, with our DFT code for the band edges and the permittivity, and pydefect 0.10.1 for the correction", "known_error": "This sort of defect wasn't checked systematically, but donors' levels deeper than 0.1 eV were 0.4 eV from measured ones on average, and anion vacancies' 0.6 eV; formation energies were 0.5 eV off for Schottky and Frenkel pairs, nearly all in halides, and a like calculation of neutral oxygen vacancies was 0.8 eV off."}, "notes": ["Charges from +2 to −2 were calculated, in a supercell of 64 atoms whose images lie 10.0 Å apart. There, at one mean-value k-point, away from Γ, VASP relaxed 15 defect structures with PBEsol, and then, with r²SCAN, the best at each charge that the defect held. A relaxation stops, often at its first step in the second functional, once it is predicted to gain under 4 meV more in the first or 8 meV in the second, and that gain is counted. One that runs out of steps may have up to 50 meV left. The size correction (after Kumagai and Oba) uses a static permittivity of 8.2 to 9.1 by axis.", "An electron that might trap itself beside it wasn't sought. Only the nearest neighbours are listed, so longer bonds may be left out. HSE06 often makes so wide a gap too narrow, by a few tenths of an eV or, in the widest, by over 2 eV, so levels may lie further from one edge or both than is given, and one just inside the true gap may be missed. The edges' error also passes into the formation energies of charged states, and of those with a shallow or localised carrier.", "The remaining notes are on the crystal's structure and ground state.", "The gap of an oxide of Zn, Cd, In or tetravalent Sn in r²SCAN is often half the real one."], "caution": "Some of these results are doubtful; see the notes after them.", "values": {"host_band_gap_eV": 2.82, "stable_charges": [0], "transition_levels": [], "formation_energy_with_fermi_level_at_valence_band_top_eV": {"0": -0.1}, "formation_energy_with_fermi_level_in_mid_gap_eV": -0.1, "growth_for_these_energies": {"favours_the_defect": "most", "chemical_potentials_from_elements_at_0_K_eV": {"Zn": 0.0, "Mg": -2.67}, "in_equilibrium_with": ["the phases into which the crystal would decompose, in its place", "solid ZnO from the Materials Project"]}}, "structure": {"cell": {"a": 10.398, "b": 6.478, "c": 7.649, "beta": 132.82}, "sites": [["Mg", "2a", 0, 0, 0], ["Zn", "2a", 0.0854, 0, 0.6678], ["Zn", "2a", 0.5023, 0, 0.0019], ["Zn", "2a", 0.5832, 0, 0.6656], ["Zn", "4b", 0.2499, 0.2514, 0.4994], ["Zn", "4b", 0.3349, 0.2482, 0.167], ["O", "2a", 0.1894, 0, 0.9999], ["O", "2a", 0.2754, 0, 0.6672], ["O", "2a", 0.6926, 0, 0.0006], ["O", "2a", 0.775, 0, 0.6682], ["O", "4b", 0.0245, 0.2493, 0.166], ["O", "4b", 0.441, 0.2505, 0.5001]], "relaxed_in": "r²SCAN", "starting_structure": "an ordered model of a disordered alloy, made by putting other elements into a structure from the Materials Project or the Crystallography Open Database and relaxing it with the learned potential PET-OMat"}, "ground_state": {"method": "r²SCAN", "program": "our DFT code", "energy_above_hull_meV_per_atom": 12, "magnetic_order": "none"}, "notes_on_the_results": {"notes": ["Aligned by the mean electrostatic potential, HSE06's valence-band top lies 0.92 eV below r²SCAN's, and its conduction-band bottom 0.36 eV above r²SCAN's, whose gap is 1.54 eV with the supercell's settings. Unless it is said below, a deep level stays put while those edges move, so its depth changes by that edge's shift.", "The defect is neutral at every Fermi level, with no level in the gap.", "At a charge of 0, it has 4 O at 1.96 Å, where Mg had 4 O at 1.96 Å.", "These energies put the crystal 12 meV per atom above its competing phases of other formulas, which is within the functional's error, so it is taken as level with them, which narrows the chemical potentials' range or fixes them.", "With the Fermi level at the valence-band top, the formation energy is 1.75 eV at a charge of +2. By these runs that charge is never stable, and in a larger cell the defect may not keep it.", "O₂ is taken as no richer than at 1000 K and 1 bar, and all else is at 0 K. When neutral it costs about nothing, so it mixes freely with the host."]}, "run_times": {"this_property": ["Our DFT code, r²SCAN single point (16 atoms, 45 k-points): 9 s on 4 vCPUs (AMD EPYC 9R45).", "Our DFT code, HSE06 single point (16 atoms, 45 k-points): 49 s on 16 vCPUs (Intel Xeon 6975P-C).", "Our DFT code, r²SCAN single point with band energies (16 atoms, 100 k-points, bands at 4 k-points): 26 s on 4 vCPUs (Intel Xeon 6975P-C).", "Our DFT code, r²SCAN DFPT Γ-point phonons, permittivity and Born charges with their ground state (16 atoms, 96 k-points, 336-point k-mesh for the density and further k-points of its own for the field's response): 19 min on 4 vCPUs (Intel Xeon Platinum 8488C).", "pydefect, finite-size charge corrections, 14 runs: 2 to 3 s each on 4 vCPUs, summing to 29 s.", "Its runs, timed or not, include those on the perfect crystal, and any on an element, but not those behind its hull of competing phases."]}}